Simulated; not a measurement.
{"formula": "Mn2TiTe4", "space_group": "C2/m", "property": "band gap", "method": {"name": "HSE06, without phonons or spin–orbit coupling", "program": "dft", "known_error": "In our tests HSE06 left no gap in two magnets that are measured to have one of about 1 eV or more."}, "notes": ["The calculation keeps the crystal's symmetry, so it could miss a gap that needs orbitals or charges to order, or atoms to pair.", "The remaining notes are on the crystal's structure and ground state.", "r²SCAN can give a metal moments that are too large, or that the real one lacks, and can choose the wrong order."], "values": {"band_gap_eV": 0.0}, "structure": {"cell": {"a": 14.407, "b": 4.012, "c": 7.149, "beta": 118.03}, "sites": [["Mn", "4i", 0.2626, 0, 0.2896], ["Ti", "2a", 0, 0, 0], ["Te", "4i", 0.1123, 0, 0.4414], ["Te", "4i", 0.3671, 0, 0.0268]], "relaxed_in": "r²SCAN", "starting_structure": "a calculated one from the Alexandria database"}, "ground_state": {"method": "r²SCAN", "program": "dft", "energy_above_hull_meV_per_atom": 68, "band_gap_eV": 0.0, "band_gap_with_spin_orbit_eV": 0.0, "magnetic_order": "ferromagnetic"}, "notes_on_the_results": {"notes": ["It isn't counted as a half-metal in HSE06: the minority spin has a gap of 0.45 eV, but the Fermi level lies at or beyond its lower edge."]}, "run_times": {"this_property": ["HSE06 single point with band energies, 2 runs (7 atoms, 108 k-points, bands at 14 k-points, spin-polarised): 12 to 31 min each on 16 vCPUs (AMD EPYC).", "PBEsol+U single point, 2 runs (7 atoms, 16 k-points, spin-polarised): 4 to 5 s each on 4 vCPUs.", "PBEsol+U search for the lowest filling of the orbitals (7 atoms, 16 k-points, spin-polarised, light settings): 60 s on 4 vCPUs (AMD EPYC 9R45).", "Together these used 12 vCPU-hours."]}}